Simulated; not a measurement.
{"formula": "Tb2MgGe2", "space_group": "P4/mbm", "property": "Seebeck coefficient against doping and temperature", "of": {"carriers": "electrons"}, "method": {"name": "Boltzmann equation at a constant relaxation time, on HSE06's bands without spin–orbit coupling, as our own script fitted them to its levels and r²SCAN's", "program": "Our DFT code and BoltzTraP2 26.3.1", "known_error": "In our tests on five undoped semimetals at 300 K, it had the wrong sign in two, and missed the measured coefficients by 8 to 79 μV/K, while it gave another, Fe₂VAl, a false gap of about 1 eV. In later tests with our DFT code on ScAs and WSi₂, whose bands overlap by over 1 eV, it had the right signs, and missed their small coefficients by up to 7 μV/K. Our only test on a doped crystal whose bands overlap by over 0.1 eV in r²SCAN was Cu₃SbSe₄, which is really a semiconductor, and there it missed measured coefficients by up to 370 μV/K. Those tests were with spin–orbit coupling."}, "notes": ["Each mass is that of one parabolic band with as many electrons and the same conductivity or Seebeck coefficient. Those are of the electrons alone, and count the undoped crystal's own among them.", "The values without an axis are for grains of all orientations side by side.", "While one sign of carrier conducts, the coefficient depends on how the relaxation time changes with energy, and not on its length. The second set of values has scattering in proportion to the density of states, which in doped crystals missed measurements by more, nearly always falling short, and sometimes had the wrong sign. Among undoped semimetals it had the measured sign in CoSi, NbP, NbAs, TaAs and ScAs, but on r²SCAN's bands not in Fe₂VAl.", "Doping only moves the Fermi level in the static crystal's bands, which is crude at 10²¹ per cm³. Phonon drag and polarons are left out, and whether the crystal can be so doped or so heated isn't calculated.", "The remaining notes are on the crystal's structure and ground state.", "Tb is calculated as trivalent, with its 4f electrons held in the core, so their moment and levels are left out. Its PAW file is pslibrary's, regenerated with an added f projector that was set by agreement with VASP."], "caution": "Some of these results are doubtful; see the notes after them.", "values": {"net_doping_per_cm3": [1e+18, 1e+19, 1e+20, 1e+21], "seebeck_coefficient_microvolt_per_K": {"300 K": [2, 2, 2, 2], "600 K": [4, 4, 4, 3], "900 K": [5, 5, 5, 5]}, "seebeck_coefficient_with_scattering_by_density_of_states_microvolt_per_K": {"300 K": [6, 6, 6, 3], "600 K": [7, 7, 7, 6], "900 K": [6, 6, 6, 5]}, "seebeck_coefficient_by_axis_microvolt_per_K": {"a": {"300 K": [8, 8, 7, 7], "600 K": [15, 15, 15, 14], "900 K": [21, 21, 21, 21]}, "c": {"300 K": [-4, -4, -4, -3], "600 K": [-8, -8, -8, -6], "900 K": [-12, -12, -12, -9]}}, "conductivity_over_relaxation_time_1e18_per_ohm_m_s": {"300 K": [160, 160, 160, 160], "600 K": [160, 160, 160, 160], "900 K": [160, 160, 160, 160]}, "conductivity_over_relaxation_time_by_axis_1e18_per_ohm_m_s": {"a": {"300 K": [120, 120, 120, 110], "600 K": [120, 120, 120, 110], "900 K": [120, 120, 120, 110]}, "c": {"300 K": [240, 240, 240, 250], "600 K": [240, 240, 240, 250], "900 K": [240, 240, 240, 250]}}, "undoped_seebeck_coefficient_microvolt_per_K": {"300 K": 2, "600 K": 4, "900 K": 5}, "undoped_seebeck_coefficient_with_scattering_by_density_of_states_microvolt_per_K": {"300 K": 6, "600 K": 7, "900 K": 6}, "undoped_seebeck_coefficient_by_axis_microvolt_per_K": {"a": {"300 K": 8, "600 K": 15, "900 K": 21}, "c": {"300 K": -4, "600 K": -8, "900 K": -12}}, "undoped_conductivity_over_relaxation_time_1e18_per_ohm_m_s": {"300 K": 160, "600 K": 160, "900 K": 160}, "undoped_conductivity_over_relaxation_time_by_axis_1e18_per_ohm_m_s": {"a": {"300 K": 120, "600 K": 120, "900 K": 120}, "c": {"300 K": 240, "600 K": 240, "900 K": 240}}, "undoped_carriers_of_each_sign_per_cm3": {"300 K": 1e+21, "600 K": 1.1e+21, "900 K": 1.1e+21}, "fermi_level_above_the_conduction_band_bottom_eV": {"300 K": [0.49, 0.49, 0.5, 0.59], "600 K": [0.49, 0.49, 0.5, 0.59], "900 K": [0.49, 0.49, 0.5, 0.59]}, "conductivity_mass_in_electron_masses": {"300 K": [0.38, 0.38, 0.39, 0.5], "600 K": [0.4, 0.4, 0.41, 0.51], "900 K": [0.43, 0.43, 0.44, 0.53]}, "seebeck_mass_in_electron_masses": {"300 K": [0.55, 0.55, 0.56, 0.56], "600 K": [0.59, 0.59, 0.59, 0.6], "900 K": [0.63, 0.63, 0.63, 0.63]}, "overlap_of_these_bands_eV": 1.02}, "structure": {"cell": {"a": 7.272, "c": 4.245}, "sites": [["Tb", "4g", 0.178, 0.678, 0], ["Mg", "2b", 0, 0, 0.5], ["Ge", "4h", 0.3778, 0.8778, 0.5]], "relaxed_in": "r²SCAN", "starting_structure": "a calculated one from the Materials Project"}, "ground_state": {"method": "r²SCAN", "program": "our DFT code", "energy_above_hull_meV_per_atom": 0, "magnetic_order_without_4f_moments": "none"}, "notes_on_the_results": {"notes": ["The bands are r²SCAN's, corrected by a fit to HSE06's own levels at 58 k-points. Near the edges the fit misses a point that is left out of it by about 15 meV, on average.", "The bands have an overlap of 1.02 eV, against an overlap of 0.88 eV in r²SCAN. A narrow gap or an overlap can change much with the method, and these results with it. The 4f electrons of Tb are held in the core. That leaves out their moments, which would scatter the carriers, and their levels, which may lie in the gap and trap them.", "Within 0.3 eV of their bottom, the conduction bands have minima at a point near k = (0.46, 0, 0) (4 valleys) and at a point near k = (0.38, 0.31, 0) (4 valleys, 0.20 eV higher). Here k is in the reciprocal axes of the conventional cell. Valleys with a barrier of under 15 meV between them count as one.", "These bands leave out spin–orbit coupling, which our DFT code can't give with the PAW files that we made to hold 4f in the core. It would change the coefficient wherever it splits or moves a band's edge. In VASP's r²SCAN, the bands have an overlap of 0.86 eV with it, and an overlap of 0.78 eV without.", "BoltzTraP2 interpolated the bands from 644 k-points that symmetry leaves distinct, and misses further points in and around the overlap by about 5 meV.", "If the real crystal has a gap, even HSE06 may leave it too narrow or closed, since the structure was relaxed without one, which can move the bonds that set it.", "The undoped crystal's own electrons and holes change the coefficient by 10 μV/K or more up to 10²¹ per cm³ at 300 K, up to 10²¹ at 600 K and up to 10²¹ at 900 K, and the second set's often at heavier doping and lower temperature too. Those values, of which some even have their sign reversed, hang on the overlap, and on giving electrons and holes the same relaxation time.", "The undoped values hang on the overlap, and the coefficient above all on the assumption that electrons and holes have the same relaxation time.", "No doping that was calculated gives the coefficient the carriers' own sign, so they have no power factor."]}, "run_times": {"this_property": ["Our DFT code, r²SCAN single point with band energies, 4 runs (10 atoms, 216 k-points): from 15 s (bands at 5 k-points) to 38 s (bands at 27 k-points) on 4 vCPUs (Intel Xeon), summing to 1.8 min.", "Our DFT code, r²SCAN single point with band energies, 5 runs (10 atoms, 216 k-points): from 11 s (bands at 125 k-points) to 18 s (bands at 130 k-points) on 16 vCPUs (Intel Xeon), summing to 67 s.", "Gaussian-process model of a hybrid's correction to the bands, 4 runs: 1 to 2 s each on 4 vCPUs (AMD EPYC), summing to 7 s.", "Our DFT code, HSE06 single point with band energies, 3 runs (10 atoms, 45 k-points, light settings): from 2.4 min (bands at 15 k-points) to 5.8 min (bands at 19 k-points) on 16 vCPUs, summing to 11 min.", "BoltzTraP2, band interpolation and Boltzmann transport (10 atoms, 10 bands, 644 irreducible k-points): 12 s on 4 vCPUs (AMD EPYC).", "BoltzTraP2, band interpolation and search for valleys (10 atoms, 10 bands, 644 irreducible k-points): 10 s on 4 vCPUs (AMD EPYC).", "Together these used 3.5 vCPU-hours."]}}